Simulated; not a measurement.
{"formula": "NbRhGe", "space_group": "F-43m", "property": "point defect", "of": {"defect": "Si on Ge's site"}, "method": {"name": "r²SCAN supercell at one k-point, searched from several starting structures in PBEsol, corrected for its size, and set against HSE06's band edges", "program": "VASP 6.6.1, with our DFT code for the band edges and the permittivity, and pydefect 0.10.1 for the correction"}, "notes": ["An electron that might trap itself beside it wasn't sought. Only the nearest neighbours are listed, so longer bonds may be left out.", "The remaining notes are on the crystal's structure and ground state.", "In an intermetallic compound, boride, carbide or silicide of a transition metal, the gap in r²SCAN can be too wide as well as too narrow."], "caution": "The crystal's structure or ground state is in some doubt; see the notes after the results.", "values": {"host_band_gap_eV": 1.34, "stable_charges": [0], "transition_levels": [], "formation_energy_with_fermi_level_at_valence_band_top_eV": {"0": 0.67}, "formation_energy_with_fermi_level_in_mid_gap_eV": 0.67, "growth_for_these_energies": {"favours_the_defect": "most", "chemical_potentials_from_elements_at_0_K_eV": {"Si": -0.87, "Ge": -0.06}, "in_equilibrium_with": ["solid NbRhSi from the Materials Project"]}}, "structure": {"cell": {"a": 5.94}, "sites": [["Nb", "4a", 0, 0, 0], ["Rh", "4c", 0.25, 0.25, 0.25], ["Ge", "4b", 0.5, 0.5, 0.5]], "relaxed_in": "r²SCAN", "starting_structure": "a guess, made by putting other elements into a known structure and scaling its cell"}, "ground_state": {"method": "r²SCAN", "program": "our DFT code", "energy_above_hull_meV_per_atom": 7, "magnetic_order": "none"}, "notes_on_the_results": {"notes": ["Charges from +2 to −2 were calculated, in a supercell of 48 atoms whose images lie 10.3 Å apart. There, at one mean-value k-point, away from Γ, VASP relaxed 15 defect structures with PBEsol, and then, with r²SCAN, the best at each charge that the defect held. A relaxation stops, often at its first step in the second functional, once it is predicted to gain under 4 meV more in the first or 8 meV in the second, and that gain is counted. One that runs out of steps may have up to 50 meV left. The size correction (after Kumagai and Oba) uses a static permittivity of 29.", "Aligned by the mean electrostatic potential, HSE06's valence-band top lies 0.30 eV below r²SCAN's, and its conduction-band bottom 0.17 eV above r²SCAN's, whose gap is 0.87 eV with the supercell's settings. Unless it is said below, a deep level stays put while those edges move, so its depth changes by that edge's shift.", "The defect is neutral at every Fermi level, with no level in the gap.", "At a charge of 0, it has 4 Rh at 2.53 Å and 6 Nb at 2.96 Å, where Ge had 4 Rh at 2.57 Å and 6 Nb at 2.97 Å.", "The remaining notes are on the crystal's structure and ground state.", "The crystal lies 7 meV per atom above another structure of this formula, one from the Materials Project in space group Pnma."], "on_the_method": {"known_error": "This sort of defect wasn't checked systematically, but donors' levels deeper than 0.1 eV were 0.4 eV from measured ones on average, and anion vacancies' 0.6 eV; formation energies were 0.5 eV off for Schottky and Frenkel pairs, nearly all in halides, and a like calculation of neutral oxygen vacancies was 0.8 eV off."}}, "run_times": {"this_property": ["Our DFT code, r²SCAN single point (3 atoms, 6×6×6 k-mesh): 5 s on 4 vCPUs (Intel Xeon).", "Our DFT code, HSE06 single point with band energies (3 atoms, 7×7×7 k-mesh, bands at 3 k-points): 23 s on 16 vCPUs (Intel Xeon).", "Our DFT code, r²SCAN single point with band energies (3 atoms, 7×7×7 k-mesh, bands at 4 k-points): 6 s on 4 vCPUs (Intel Xeon).", "Our DFT code, r²SCAN DFPT Γ-point phonons, permittivity and Born charges with their ground state (3 atoms, 432 k-points, 1,024-point k-mesh for the density and further k-points of its own for the field's response): 32 s on 4 vCPUs (Intel Xeon).", "pydefect, finite-size charge corrections, 12 runs: 2 to 3 s each on 4 vCPUs (AMD EPYC), summing to 26 s.", "Its runs, timed or not, include those on the perfect crystal, and any on an element, but not those behind its hull of competing phases."]}}